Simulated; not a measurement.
{"formula": "CdPd3O4", "space_group": "Pm-3n", "property": "electric field gradients and quadrupole couplings", "method": {"name": "r²SCAN", "program": "dft", "known_error": "In our tests on 74 crystals, 83 quadrupole couplings of various elements lay typically 10% from the measured ones, and within 25% four times in five, though small ones can be far off."}, "notes": ["The gradients are for atoms at rest. Vzz is the tensor's principal value of largest size. A coupling is the size of eQVzz/h, for the isotope's tabulated quadrupole moment Q (Stone, IAEA, INDC(NDS)-0833, 2021)."], "caution": "The crystal's structure or ground state is in some doubt; see the notes after the results.", "values": {"sites": {"Cd": {"Vzz_1e21_V_per_m2": 0.0}, "Pd": {"Vzz_1e21_V_per_m2": null}, "O": {"Vzz_1e21_V_per_m2": -8.71, "asymmetry": 0.0, "Vzz_axis": "along ⟨111⟩", "isotope": "17O", "quadrupole_coupling_size_MHz": 5.39, "highest_NQR_line_MHz": 1.62}}}, "structure": {"cell": {"a": 5.758}, "sites": [["Cd", "2a", 0, 0, 0], ["Pd", "6c", 0.25, 0, 0.5], ["O", "8e", 0.25, 0.25, 0.25]], "relaxed_in": "r²SCAN", "starting_structure": "a measured one from the Crystallography Open Database"}, "ground_state": {"method": "r²SCAN", "program": "dft", "energy_above_hull_meV_per_atom": 0, "magnetic_order": "none"}, "notes_on_the_results": {"notes": ["In 10²¹ V/m², Vzz comes out as −9.05 (asymmetry 0.00) at Pd. That isn't given as a value, since it's what is left of large parts that cancel, on which our codes have disagreed.", "Among the atoms of O, Vzz lies along 4 different directions.", "By Löwdin's projections, O's p orbital along the axis of Vzz holds 1.83 electrons, and the two across it 1.58 each on average. These counts move charge from anions to cations, so they compare only between sites with like neighbours, and to about 0.03 electron. In our tests such counts followed large changes of a gradient, but not always those of about 10%.", "The remaining notes are on the crystal's structure and ground state.", "The ground state's bands, in r²SCAN, touch or overlap only slightly, and that functional can close a real gap."]}, "run_times": {"this_property": ["r²SCAN single point with electric field gradients (16 atoms, 11×11×11 k-mesh): 8 s on 16 vCPUs (AMD EPYC).", "r²SCAN single point with electric field gradients (16 atoms, 500 k-points): 11 s on 4 vCPUs (AMD EPYC).", "r²SCAN single point (16 atoms, 500 k-points): 17 s on 4 vCPUs (AMD EPYC).", "Together these used 4.0 vCPU-minutes."]}}